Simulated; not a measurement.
{"formula": "Cs2RbHg2Br7", "space_group": "I4/mmm", "property": "electric field gradients and quadrupole couplings", "method": {"name": "r²SCAN+rVV10", "program": "dft", "known_error": "These runs use's own PAW data, which differ from the ground state's."}, "notes": ["The gradients are for atoms at rest. Vzz is the tensor's principal value of largest size. A coupling is the size of eQVzz/h, for the isotope's tabulated quadrupole moment Q (Stone, IAEA, INDC(NDS)-0833, 2021). A site's number counts its element's sites in the structure's order.", "Spin–orbit coupling is left out, which can move the gradients at and beside Hg. In our tests it moved some heavy elements' by next to nothing, and Bi's in Bi₂Se₃ by over half.", "We haven't compared a gradient at Hg with measurement, so the known error doesn't cover it."], "caution": "The crystal's structure or ground state is in some doubt; see the notes after the results.", "structure": {"cell": {"a": 5.552, "c": 28.228}, "sites": [["Cs", "4e", 0, 0, 0.1769], ["Rb", "2a", 0, 0, 0], ["Hg", "4e", 0, 0, 0.4001], ["Br", "2b", 0, 0, 0.5], ["Br", "4e", 0, 0, 0.3037], ["Br", "8g", 0, 0.5, 0.0906]], "relaxed_in": "r²SCAN+rVV10", "starting_structure": "a calculated one from the Alexandria database"}, "values": {"sites": {"Cs": {"Vzz_1e21_V_per_m2": -1.55, "asymmetry": 0.0, "isotope": "133Cs", "quadrupole_coupling_size_MHz": 0.128, "highest_NQR_line_MHz": 0.028}, "Rb": {"Vzz_1e21_V_per_m2": 0.51, "asymmetry": 0.0, "isotope": "87Rb", "quadrupole_coupling_size_MHz": 1.64, "highest_NQR_line_MHz": 0.822}, "Hg": {"Vzz_1e21_V_per_m2": -5.32, "asymmetry": 0.0, "Vzz_axis": "along c (towards a neighbouring Br)", "isotope": "201Hg", "quadrupole_coupling_size_MHz": 49.8, "highest_NQR_line_MHz": 24.9}, "Br1": {"Vzz_1e21_V_per_m2": 34.8, "asymmetry": 0.0, "isotope": "79Br", "quadrupole_coupling_size_MHz": 260, "highest_NQR_line_MHz": 130}, "Br2": {"Vzz_1e21_V_per_m2": 24.6, "asymmetry": 0.0, "isotope": "79Br", "quadrupole_coupling_size_MHz": 184, "highest_NQR_line_MHz": 92.0}, "Br3": {"Vzz_1e21_V_per_m2": 31.4, "asymmetry": 0.04, "isotope": "79Br", "quadrupole_coupling_size_MHz": 235, "highest_NQR_line_MHz": 117}}}, "ground_state": {"method": "r²SCAN+rVV10", "program": "dft", "energy_above_hull_meV_per_atom": 22, "magnetic_order": "none"}, "notes_on_the_results": {"notes": ["The remaining notes are on the crystal's structure and ground state.", "In r²SCAN+rVV10, a gap as narrow as this crystal's is often half the real one, or less."]}, "run_times": {"this_property": ["r²SCAN+rVV10 single point with electric field gradients (12 atoms, 100 k-points): 54 s on 4 vCPUs (Intel Xeon)."]}}